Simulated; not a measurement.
{"formula": "Rb2NaMoF6", "space_group": "Fm-3m", "property": "electric field gradients and quadrupole couplings", "method": {"name": "r²SCAN+U (U = 2.7 eV on Mo)", "program": "dft", "known_error": "In our tests on 74 crystals, none a known magnet or with a U, 83 quadrupole couplings lay typically 10% from the measured ones, but small ones can be far off, and in four salts with nearly degenerate d orbitals Fe's Mössbauer splittings were mostly 1.6 to 3 times too large."}, "notes": ["The gradients are for atoms at rest. Vzz is the tensor's principal value of largest size.", "The gradients are those of the magnetic state, whose order, uneven filling of the orbitals or slight distortion can give a site a gradient or an asymmetry that the structure's symmetry forbids. Where it makes a site's atoms differ, the largest is given.", "The remaining notes are on the crystal's structure and ground state.", "The gap in r²SCAN+U may be too narrow, but a U on Mo or W can also open a gap in a crystal that is really a metal.", "r²SCAN+U can choose the wrong magnetic order, or give one to a crystal that really has none."], "caution": "The crystal's structure or ground state is in some doubt; see the notes after the results.", "values": {"sites": {"Rb": {"Vzz_1e21_V_per_m2": 0.0}, "Na": {"Vzz_1e21_V_per_m2": 0.0}, "Mo": {"Vzz_1e21_V_per_m2": 0.0}, "F": {"Vzz_1e21_V_per_m2": 6.9, "asymmetry": 0.0, "Vzz_axis": "along ⟨100⟩ (along its bonds to Mo and Na)"}}}, "structure": {"cell": {"a": 8.618}, "sites": [["Rb", "8c", 0.25, 0.25, 0.25], ["Na", "4a", 0, 0, 0], ["Mo", "4b", 0.5, 0.5, 0.5], ["F", "24e", 0.2607, 0, 0]], "relaxed_in": "r²SCAN+U (U = 2.7 eV on Mo)", "starting_structure": "a measured one from the Crystallography Open Database"}, "ground_state": {"method": "r²SCAN+U", "program": "dft", "energy_above_hull_meV_per_atom": 0, "magnetic_order": "ferromagnetic", "kind_of_order_is_decided_in_this_method": false}, "notes_on_the_results": {"notes": ["Among the atoms of F, Vzz lies along 3 different directions.", "By Löwdin's projections, F's p orbital along the axis of Vzz holds 1.83 electrons, and the two across it 1.95 each on average. These counts move charge from anions to cations, so they compare only between sites with like neighbours, and to about 0.03 electron. In our tests an imbalance of under 0.2 electron followed the gradient poorly.", "The remaining notes are on the crystal's structure and ground state.", "The magnetic order is undecided, since the lowest states are too close to rank with confidence.", "The gap depends on the order: in r²SCAN+U and on the same k-points, another state, with opposed spins and no net moment, has a gap that is 0.12 eV wider."]}, "run_times": {"this_property": ["r²SCAN+U single point with electric field gradients (10 atoms, 6×6×6 k-mesh, spin-polarised): 12 s on 4 vCPUs (AMD EPYC).", "r²SCAN+U single point (10 atoms, 6×6×6 k-mesh, spin-polarised): 12 s on 4 vCPUs (AMD EPYC).", "Together these used 96 vCPU-seconds."]}}